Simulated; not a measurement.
{"formula": "In2HfTeO8", "space_group": "Cmmm", "property": "Bader charges", "method": {"name": "r²SCAN, with Bader's analysis of the density", "program": "our DFT code", "known_error": "In our tests on over 100 crystals, our DFT code's and VASP's mean charges of an element differed by 0.01 e in the median, and by about 0.3 e at most, in perchlorates, where our DFT code's match a calculation with all the electrons."}, "notes": ["Sites are numbered by element in the order of the structure's list, and are given only where an element's atoms differ by 0.05 e or more.", "A Bader charge is not an oxidation state: in a salt it's usually smaller, and in an alloy it also counts how the atoms share the space.", "Our own script averages the atoms' charges, and gives any maximum of the density on a bond between two like atoms of a non-metal or metalloid to those atoms.", "The values leave out spin–orbit coupling.", "The remaining notes are on the crystal's structure and ground state.", "The gap of an oxide of Zn, Cd, In or tetravalent Sn in r²SCAN is often half the real one."], "values": {"mean_charges_e": {"In": 2.04, "Hf": 2.77, "Te": 3.46, "O": -1.29}, "charges_of_unlike_sites_e": {"O1": -1.32, "O2": -1.26, "O3": -1.29}, "mean_basin_volumes_Å3": {"In": 11.4, "Hf": 10.3, "Te": 8.6, "O": 13.6}}, "structure": {"cell": {"a": 6.725, "b": 6.937, "c": 6.439}, "sites": [["In", "4k", 0, 0, 0.2502], ["Hf", "2b", 0.5, 0, 0], ["Te", "2c", 0.5, 0, 0.5], ["O", "4g", 0.2008, 0, 0], ["O", "4h", 0.2139, 0, 0.5], ["O", "8n", 0, 0.3179, 0.2703]], "relaxed_in": "r²SCAN", "starting_structure": "a calculated one from the Alexandria database"}, "ground_state": {"method": "r²SCAN", "program": "our DFT code", "energy_above_hull_meV_per_atom": 78, "magnetic_order": "none"}, "run_times": {"this_property": ["Our DFT code, r²SCAN single point with Bader charges (12 atoms, 256 k-points): 15 s on 4 vCPUs (AMD EPYC)."]}}